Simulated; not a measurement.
{"formula": "BaMgTaN3", "space_group": "Cmcm", "property": "quasiparticle band gap", "method": {"name": "G₀W₀ from r²SCAN, without phonons or spin–orbit coupling, but for the values that name the coupling", "program": "dft", "known_error": "In our tests on nine chalcogenides, nitrides and silicides of early transition metals, G₀W₀ from r²SCAN missed the measured gap by 0.15 eV on average, and was usually too wide."}, "notes": ["For the gap with spin–orbit coupling, each band edge is moved as the coupling moves it in r²SCAN.", "The DFT code gives the quasiparticle levels, and our own scripts extrapolate them in plane waves and k-points and interpolate them onto a denser mesh of k-points.", "Coordinates of k are in the reciprocal axes of the conventional cell."], "structure": {"cell": {"a": 5.757, "b": 10.706, "c": 5.713}, "sites": [["Ba", "4c", 0, 0.24, 0.25], ["Mg", "4c", 0, 0.935, 0.25], ["Ta", "4c", 0, 0.5577, 0.25], ["N", "4c", 0, 0.7347, 0.25], ["N", "8e", 0.2613, 0, 0]], "relaxed_in": "r²SCAN", "starting_structure": "a calculated one from the Alexandria database"}, "values": {"band_gap_eV": 2.79, "gap_type": "indirect", "valence_top_at": "near k = (0, 1, 0.4)", "conduction_bottom_at": "Γ", "least_direct_gap_eV": 3.01, "least_direct_gap_at": "near k = (0, 0.22, 0)", "numerical_error_eV": 0.07, "quasiparticle_weight_at_valence_top": 0.76, "quasiparticle_weight_at_conduction_bottom": 0.8, "gap_between_the_same_states_in_r²SCAN_eV": 1.98, "gap_between_the_same_states_with_bare_exchange_eV": 9.6, "band_gap_with_spin_orbit_eV": 2.79, "least_direct_gap_with_spin_orbit_eV": 2.98}, "ground_state": {"method": "r²SCAN", "program": "dft", "energy_above_hull_meV_per_atom": 1, "band_gap_eV": 1.98, "band_gap_with_spin_orbit_eV": 1.99, "magnetic_order": "none"}, "notes_on_the_results": {"notes": ["On 48 k-points, with the screening and the empty bands cut off at 100 eV, G₀W₀'s gap is an unconverged 2.46 eV. Extrapolating the mesh, from 32 and 48 points, changes that by −0.01 eV. Extrapolating the basis, by runs with harder PAW files and cutoffs of up to 260 eV on a coarser mesh, and by a remainder that is fitted to higher cutoffs in small cells, changes it by +0.34 eV. An edge lies between the mesh's points, where the correction is interpolated. The numerical error is about ±0.07 eV, mostly from the basis.", "Spin–orbit coupling changes r²SCAN's gap by under 0.02 eV."]}, "run_times": {"this_property": ["G₀W₀@r²SCAN quasiparticle energies with their ground state, 5 runs (12 atoms): from 8 s (4 k-points, 448 bands, 100 eV screening cutoff) to 2.2 min (4 k-points, 1,738 bands, 260 eV screening cutoff) on 4 vCPUs (Intel Xeon), summing to 4.1 min.", "G₀W₀@r²SCAN quasiparticle energies with their ground state (12 atoms, 48 k-points, 448 bands, 100 eV screening cutoff): 23 s on 16 vCPUs (Intel Xeon).", "r²SCAN single point with band energies, 2 runs (12 atoms, 72 k-points): 7 s (bands at 2 k-points) and 8 s (bands at 17 k-points) on 4 vCPUs (Intel Xeon).", "r²SCAN+SOC single point with band energies (12 atoms, 72 k-points, with a search for the band edges over many further k-points): 13 s on 16 vCPUs (AMD EPYC).", "Together these used 27 vCPU-minutes."]}}